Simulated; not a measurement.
{"formula": "Li2Tl3InI6", "space_group": "C2/m", "property": "relaxed structure and formation energy", "method": {"name": "r²SCAN+rVV10", "program": "our DFT code"}, "notes": ["A learned potential took the relaxation's first steps, and DFT finished it. No distortion of lower symmetry was looked for, except any that an order of spins or orbitals brings, so the crystal may be unstable against one.", "The values with spin–orbit coupling rest on a further run, with no atom moved. All the others leave it out. In our tests on six compounds, our DFT code and VASP differed by 0.01 eV per atom on average in the coupling's effect on the formation energy.", "The hull is built from a list of measured and predicted phases of these elements, in the same method. Most of those were relaxed by a learned potential and then loosely by DFT, which in a few left the potential's cell as it was.", "Without spin–orbit coupling, which lowers free atoms of Tl, Pb, Bi and Po, the cohesive energy is too high.", "A label such as Tl1 counts that element's sites, in the structure's order.", "The formation energy is relative to bcc Li, hcp Tl, fcc In and solid I₂.", "Our list of phases has no other structure of this formula, so none was compared.", "Without spin–orbit coupling, the gap in r²SCAN+rVV10 of a halide of Tl or Pb is typically about 10% too narrow.", "With spin–orbit coupling a gap in r²SCAN+rVV10 is usually too narrow, so it needn't be nearer the real one than the gap without."], "structure": {"cell": {"a": 20.37, "b": 4.64, "c": 9.54, "beta": 104.32}, "sites": [["Li", "4i", 0.3246, 0, 0.1547], ["Tl", "2a", 0, 0, 0], ["Tl", "4i", 0.3414, 0, 0.6698], ["In", "2c", 0, 0, 0.5], ["I", "4i", 0.1736, 0, 0.6129], ["I", "4i", 0.177, 0, 0.0661], ["I", "4i", 0.4746, 0, 0.2387]], "relaxed_in": "r²SCAN+rVV10", "before_relaxation": {"source": "a calculated one from the Alexandria database", "space_group": "C2/m", "cell": {"a": 20.713, "b": 4.765, "c": 9.735, "beta": 105.05}, "sites": [["Li", "4i", 0.3256, 0, 0.1303], ["Tl", "2a", 0, 0, 0], ["Tl", "4i", 0.3378, 0, 0.6624], ["In", "2c", 0, 0, 0.5], ["I", "4i", 0.1717, 0, 0.6044], ["I", "4i", 0.1789, 0, 0.0642], ["I", "4i", 0.4738, 0, 0.2369]]}}, "values": {"formation_energy_eV_per_atom": -0.86, "energy_above_hull_meV_per_atom": 44, "cohesive_energy_eV_per_atom": 2.67, "band_gap_eV": 1.8, "gap_is_direct": false, "least_direct_gap_eV": 1.95, "density_g_per_cm3": 5.71, "volume_Å3_per_atom": 36.4, "magnetic_order": "none", "formation_energy_with_spin_orbit_eV_per_atom": -0.812, "band_gap_with_spin_orbit_eV": 1.61, "least_direct_gap_with_spin_orbit_eV": 1.74, "dimensions_of_bonding": 3, "is_polar": false, "nearest_neighbours_Å": {"Li–I": 2.92, "Tl–I": 3.33, "In–I": 3.35}, "neighbours": {"Li": "6 I at 2.92 to 3.20 Å [LiI₆ octahedron, angles 86 to 96°]", "Tl1": "6 I (4 at 3.38 and 2 at 3.50 Å) [TlI₆ octahedron, angles 78 to 102°]", "Tl2": "6 I (1 at 3.33, 4 at 3.51 and 1 at 3.63 Å) [TlI₆ octahedron, angles 80 to 97°]", "In": "6 I (4 at 3.35 and 2 at 3.43 Å) [InI₆ octahedron, angles 79 to 101°]", "I1": "2 Li at 3.20 Å, 3 Tl (1 at 3.33 and 2 at 3.51 Å) and 1 In at 3.43 Å", "I2": "3 Li (1 at 2.92 and 2 at 3.13 Å) and 3 Tl (1 at 3.50 and 2 at 3.51 Å)", "I3": "1 Li at 2.96 Å, 2 In at 3.35 Å and 3 Tl (2 at 3.38 and 1 at 3.63 Å)"}, "lowest_mixture_of_other_formulas": [{"formula": "TlI", "space_group": "Cmcm", "share_of_atoms": 0.5, "formation_energy_eV_per_atom": -0.724, "structure_is_from": "the Materials Project"}, {"formula": "LiI", "space_group": "Fm-3m", "share_of_atoms": 0.333, "formation_energy_eV_per_atom": -1.365, "structure_is_from": "the Materials Project"}, {"formula": "InI", "space_group": "Cmcm", "share_of_atoms": 0.167, "formation_energy_eV_per_atom": -0.522, "structure_is_from": "the Materials Project"}], "energy_above_that_mixture_meV_per_atom": 44}, "notes_on_the_results": {"notes": ["Through its 6 I, Li shares edges with 4 Li, 6 Tl and 2 In, and corners with 6 Tl. Through its 6 I, Tl1 shares edges with 4 Li, 6 Tl and 2 In, and corners with 2 Li and 4 In. Through its 6 I, Tl2 shares edges with 4 Li, 6 Tl and 2 In, and corners with 5 Li and 1 In. Through its 6 I, In shares edges with 4 Li, 6 Tl and 2 In, and corners with 6 Tl.", "No moments survive from a start with parallel spins.", "The band gap is indirect, from the zone-boundary point k = (1, 0, 0) to the zone-boundary point k = (0.5, 0.5, 0). The least direct gap lies at the zone-boundary point k = (1, 0, 0). Here k is in the reciprocal axes of the conventional cell."], "on_the_method": {"known_error": "On compounds with a large volume per atom in our tests, it missed measured formation enthalpies by 0.06 eV per atom and volumes by 1.7% on average. Its competing phases and elements may have used any of our builds. Put on one zero, their energies agreed within 0.13 meV per atom in nine of ten, but about one magnetic run in fifty ended in another state."}}, "run_times": {"relaxation_and_ground_state": ["The learned potential PET-MAD, first guess at the structure, which DFT may not use (12 atoms): 13 s on 4 vCPUs (Intel Xeon).", "Our DFT code, r²SCAN+rVV10 single point, 2 runs (12 atoms): 14 s (15 k-points) and 26 s (24 k-points, spin-polarised) on 4 vCPUs (Intel Xeon).", "Our DFT code, r²SCAN+rVV10 relaxation, 2 runs (12 atoms): 6 s (96 k-points, 2 steps) and 15 s (24 k-points, 7 steps) on 16 vCPUs.", "Our DFT code, r²SCAN+rVV10 single point with band energies, 2 runs (12 atoms, 24 k-points): 7 s (bands at 75 k-points) and 11 s (bands at 44 k-points) on 16 vCPUs.", "Our DFT code, r²SCAN+rVV10+SOC single point with band energies, 2 runs (12 atoms, 15 k-points): 6 s (bands at 9 k-points) and 32 s (with a search for the band edges over many further k-points) on 16 vCPUs.", "Together these used 24 vCPU-minutes."]}}